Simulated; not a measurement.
{"formula": "Y4Bi2SbAs", "space_group": "P2/m", "property": "plasma frequency and Fermi velocity", "method": {"name": "r²SCAN+rVV10", "program": "The DFT code and BoltzTraP2 26.3.1", "known_error": "In our tests on 28 metals, its plasma frequencies missed the measured ones by 13% in the median and were mostly too high, most of all in the magnets Fe and FeSn, at 1.7 and 2.6 times the measured."}, "notes": ["BoltzTraP2 interpolated the bands from 4862 irreducible k-points. The sums over the Fermi surface are at 300 K, without spin–orbit coupling. The plasma frequency is Drude's, unscreened. All electrons are taken to have one mean free path λ, which isn't calculated. Correlations that make electrons heavier are left out."], "values": {"plasma_frequency_eV": 1.98, "rms_fermi_velocity_1e5_m_per_s": 6.05, "resistivity_times_mean_free_path_1e-16_ohm_m2": 78.5, "lowest_plasma_frequency_eV": 1.86, "highest_plasma_frequency_eV": 2.19, "resistivity_times_mean_free_path_along_best_axis_1e-16_ohm_m2": 65.3, "resistivity_times_mean_free_path_along_worst_axis_1e-16_ohm_m2": 88.1}, "structure": {"cell": {"a": 7.518, "b": 4.332, "c": 7.542, "beta": 109.32}, "sites": [["Y", "2m", 0.2546, 0, 0.7389], ["Y", "2n", 0.2631, 0.5, 0.2662], ["Bi", "1a", 0, 0, 0], ["Bi", "1e", 0.5, 0.5, 0], ["Sb", "1f", 0, 0.5, 0.5], ["As", "1g", 0.5, 0, 0.5]], "relaxed_in": "r²SCAN+rVV10", "starting_structure": "a calculated one from the Alexandria database"}, "ground_state": {"method": "r²SCAN+rVV10", "program": "dft", "energy_above_hull_meV_per_atom": 28, "magnetic_order": "none"}, "notes_on_the_results": {"notes": ["The plasma frequency is 2.19 eV along [10−1], 1.88 along b and 1.86 along [101], with a root mean square of 1.98. On their own k-mesh, these sums have 0.12 states per eV and atom at the Fermi level.", "The resistivity times λ is 65.3 × 10⁻¹⁶ Ω m² along [10−1], 86.7 along b and 88.1 along [101], with a harmonic mean of 78.5."]}, "run_times": {"this_property": ["r²SCAN+rVV10 single point with band energies, 10 runs (8 atoms, 224 k-points): from 11 s (bands at 100 k-points) to 55 s (bands at 2,431 k-points) on 16 vCPUs (AMD EPYC), summing to 4.4 min.", "BoltzTraP2, band interpolation and Boltzmann transport, 4 runs (8 atoms, 5 bands): from 3 s (100 irreducible k-points) to 12 s (1,744 irreducible k-points) on 4 vCPUs (AMD EPYC), summing to 22 s.", "BoltzTraP2, band interpolation and Boltzmann transport (8 atoms, 5 bands, 4,862 irreducible k-points): 51 s on 32 vCPUs (Intel Xeon).", "Together these used 1.7 vCPU-hours."]}}